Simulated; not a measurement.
{"formula": "Y2ScAs2", "space_group": "P4/mbm", "property": "magnetic ground state among collinear orders", "method": {"name": "r²SCAN", "program": "dft", "known_error": "On metals with no moment on V to Ni or in an f shell in our tests, it told rightly whether a magnet has a net moment or is an antiferromagnet in 4 of 7, gave moments to 7 of 18 that have no magnetic order, and made weak magnets' moments several times too large. Its competing phases and elements may have used any of our builds. Put on one zero, their energies agreed within 0.13 meV per atom in nine of ten, but about one magnetic run in fifty ended in another state."}, "notes": ["The moments are spins alone, and a site's is that within a sphere whose radius is about 0.4 of its atom's shortest bond.", "The polarisation is averaged over about 0.1 eV."], "caution": "Some of these results are doubtful; see the notes after them.", "structure": {"cell": {"a": 7.55, "c": 3.993}, "sites": [["Y", "4g", 0.1557, 0.6557, 0], ["Sc", "2b", 0, 0, 0.5], ["As", "4h", 0.3463, 0.8463, 0.5]], "relaxed_in": "r²SCAN", "starting_structure": "a calculated one from the Alexandria database"}, "values": {"magnetic_order": "ferromagnetic", "kind_of_order_is_decided_in_this_method": true, "net_moment_μB_per_formula_unit": 0.75, "magnetisation_T": 0.077, "site_moments_μB": {"Y": 0.09, "Sc": 0.21}, "spin_polarisation_at_fermi_level_percent": 45, "list_of_orders": [{"order": "parallel spins", "energy_meV_per_magnetic_atom": 0}, {"order": "no moments", "energy_meV_per_magnetic_atom": 10.9}]}, "ground_state": {"method": "r²SCAN", "program": "dft", "energy_above_hull_meV_per_atom": 82}, "notes_on_the_results": {"notes": ["By their coarse meshes of k-points, the list's energies can be several meV off.", "DFT often gives a metal weak moments that the real one lacks, so this one's may not be real.", "This is the lowest state found from seven collinear starts. The list's distances and energies, per Sc, are from rougher runs with fewer k-points, on the structure relaxed from parallel spins. With the full k-points, and relaxed only where that promised a gain, the best other state lies 5.9 meV per Sc higher. Most of the moment lies outside the spheres of the atoms that count as magnetic, so these energies aren't couplings between those atoms' spins."]}}